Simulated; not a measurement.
{"material": "LaSe on 3C-SiC(110)", "family": "contacts to silicon carbide", "design": {"semiconductor": "3C-SiC", "face": "(110)", "contact": "LaSe"}, "name": "LaSe on 3C-SiC(110)", "semiconductor": "3C-SiC", "semiconductor_face": "(110)", "contact": "LaSe", "contact_structure": "relaxed from COD 1539378", "contact_space_group": "Fm-3m", "spin": "none, so any magnetic order is left out", "terminating_element": null, "segregated_element": null, "method": "Periodic cells of alternating semiconductor and contact, each with two interfaces and its own orientation of the contact, which takes the strain. The learned potential PET-MAD chose each cell's endings and arrangement. Our DFT code then relaxed all but the semiconductor's middle in r²SCAN (PAW, 480 eV). A barrier joins r²SCAN's Fermi level to the bulk's HSE06 band edges through the electrostatic potential in that middle, with spin–orbit coupling in the valence edge. It and the interface energy are means of the cell's two interfaces. The interface energy is against the bulk semiconductor and the strained contact, whose strain energy is the learned potential's, at the chemical potentials given, which are in the middle of any range that is left free, and against the pure element for any added atoms. That with no reservoir has each cell at the potentials that favour it least, of those that the two crystals allow. A relaxation has settled once its forces are under 0.12 eV/Å and the next step promises under 0.03 eV, or once they are under 0.35 eV/Å and two steps have gained under 0.03 eV.", "check_against_measurements": {"summary": "This method failed its comparison with measurements on such contacts. Against 8 published barriers of cleanly laid or reacted contacts on bare 6H-SiC, it was 0.39 eV off (root mean square), and 0.18 eV too high on average. Seven more, on oxygen-covered 3C-SiC, were 0.71 eV too low. Over all 15, the difference between two contacts was 0.51 eV off, which is worse than the 0.41 eV of predicting none, and had the right sign in only 12 of 23 pairs that differ by 0.2 eV or more. Most compounds, and interface energies, are unchecked. The calculated gaps are 0.11 to 0.14 eV under the measured ones in Hara's thesis (Kyoto University). So these values are this method's, and aren't known to be a real contact's.", "properties": {}}, "notes": ["every interface is clean and at 0 K; the search lets the outer 3 to 4 Å of each crystal mix, which for a reactive metal can take up most or all of the contact, as that may be only 11 Å thick", "the search is short and can miss the lowest arrangement, and the barriers have no image lowering or band bending", "the k-mesh is shifted to leave out the zone's centre, so states at a band's very edge aren't sampled; a negative barrier means that the Fermi level lies in the band, and its size is rough", "VASP supplied the band edges' small steps from the k-mesh to the true extrema, and the spin–orbit shift"], "electron_barrier_eV": 0.6, "hole_barrier_eV": 1.62, "hse06_band_gap_eV": 2.22, "interface_energy_J_per_m2": 2.26, "interface_energy_with_no_reservoir_J_per_m2": 2.48, "values_are": "means over the cells", "cells_without_a_result": 0, "barrier_standard_error_eV": 0.19, "barrier_standard_error_is": "from the 0.27 eV by which such a contact's cells usually scatter", "chemical_potentials_against_the_elements_eV": {"Si": -0.36, "C": -0.36, "La": -2.26, "Se": -2.26}, "cells": [{"contact_face": "(110)", "contact_strains_percent": [0.8, 0.8], "area_angstrom2": 53.6, "formula": "C48La14Se14Si48", "electron_barrier_eV": 0.66, "hole_barrier_eV": 1.57, "interface_energy_J_per_m2": 2.43, "k_mesh": [4, 4, 1], "largest_force_eV_per_angstrom": 0.09, "relaxation_settled": true, "thickest_mixed_layer_angstrom": 0.0, "contact_atoms": 28, "contact_atoms_over_3.6_angstrom_from_the_semiconductors": 20, "structure_from_the_learned_potential": {"lattice_angstrom": [[6.157, 4.354, 0.0], [-6.157, 4.354, 0.0], [-1.551, 2.108, 34.559]], "species": ["Se", "Se", "La", "La", "Se", "Se", "La", "La", "Si", "C", "Si", "C", "C", "C", "Si", "Si", "C", "C", "Si", "Si", "Si", "Si", "C", "C", "Si", "C", "Si", "C", "Si", "C", "Si", "C", "Si", "C", "Si", "C", "Si", "C", "Si", "C", "Si", "C", "Si", "C", "Si", "C", "Si", "C", "Si", "C", "Si", "C", "Si", "C", "Si", "C", "Si", "C", "Si", "C", "Si", "C", "Si", "C", "Si", "C", "Si", "C", "Si", "C", "Si", "C", "Si", "C", "Si", "C", "Si", "C", "Si", "C", "Si", "C", "Si", "C", "Si", "C", "Si", "C", "C", "C", "Si", "Si", "Si", "Si", "C", "C", "Si", "Si", "Si", "C", "C", "C", "Si", "C", "La", "La", "Se", "Se", "La", "La", "Se", "Se", "La", "La", "Se", "Se", "La", "La", "Se", "Se", "La", "La", "Se", "Se"], "cartesian_positions_angstrom": [[-1.533, 7.426, -13.068], [-1.533, 3.072, -13.068], [1.543, 3.177, -12.974], [1.543, 7.531, -12.975], [1.544, 5.493, -10.73], [1.544, 1.14, -10.73], [-1.544, 4.279, -10.306], [4.613, 4.279, -10.306], [1.539, 2.321, -8.457], [-0.03, 3.272, -8.459], [1.539, 6.674, -8.457], [3.107, 3.273, -8.461], [-3.05, 3.273, -8.461], [-0.03, 7.625, -8.46], [-1.539, 6.572, -8.312], [-1.54, 2.218, -8.312], [1.538, 1.094, -6.991], [1.538, 5.448, -6.991], [0.01, 4.344, -6.951], [-3.09, 4.345, -6.952], [3.067, 4.345, -6.952], [-6.147, 4.344, -6.952], [-1.54, 5.396, -6.885], [4.617, 5.396, -6.885], [1.538, 6.529, -5.396], [0.007, 3.268, -5.392], [-1.54, 6.538, -5.374], [-3.088, 3.269, -5.393], [-1.54, 2.185, -5.374], [3.071, 3.269, -5.393], [1.539, 2.176, -5.396], [0.007, 7.622, -5.393], [-3.079, 4.354, -3.848], [1.539, 5.442, -3.848], [0.0, 0.0, -3.848], [-1.539, 5.442, -3.848], [0.0, 4.354, -3.848], [-1.539, 1.088, -3.848], [3.079, 4.354, -3.848], [1.539, 1.088, -3.848], [-1.539, 6.531, -2.309], [-3.079, 3.265, -2.309], [1.539, 2.177, -2.309], [0.0, 7.619, -2.309], [1.539, 6.531, -2.309], [0.0, 3.265, -2.309], [-1.539, 2.177, -2.309], [3.079, 3.265, -2.309], [-6.157, 4.354, -0.77], [-1.539, 5.442, -0.77], [3.079, 4.354, -0.77], [1.539, 1.088, -0.77], [-3.079, 4.354, -0.77], [1.539, 5.442, -0.77], [0.0, 4.354, -0.77], [-1.539, 1.088, -0.77], [1.539, 2.177, 0.77], [0.0, 7.619, 0.77], [-1.539, 2.177, 0.77], [3.079, 3.265, 0.77], [-1.539, 6.531, 0.77], [-3.079, 3.265, 0.77], [1.539, 6.531, 0.77], [0.0, 3.265, 0.77], [3.079, 4.354, 2.309], [1.539, 1.088, 2.309], [0.0, 4.354, 2.309], [-1.539, 1.088, 2.309], [-6.157, 4.354, 2.309], [-1.539, 5.442, 2.309], [-3.079, 4.354, 2.309], [1.539, 5.442, 2.309], [-1.539, 2.177, 3.848], [3.079, 3.265, 3.848], [1.539, 6.531, 3.848], [0.0, 3.265, 3.848], [1.539, 2.177, 3.848], [0.0, 7.619, 3.848], [-1.539, 6.531, 3.848], [-3.079, 3.265, 3.848], [-0.001, 4.351, 5.397], [-1.531, 1.09, 5.391], [-3.079, 4.361, 5.374], [1.531, 5.444, 5.392], [3.079, 4.361, 5.374], [-4.626, 5.444, 5.392], [0.0, -0.003, 5.397], [-1.532, 5.444, 5.391], [-3.08, 3.218, 6.884], [3.078, 3.218, 6.884], [1.528, 6.521, 6.952], [1.528, 2.167, 6.953], [-1.53, 6.52, 6.953], [-1.53, 2.166, 6.953], [-0.001, 3.27, 6.991], [-0.001, 7.624, 6.992], [-3.078, 4.394, 8.315], [3.079, 4.394, 8.314], [-0.001, 4.496, 8.455], [-1.57, 5.446, 8.46], [1.569, 5.445, 8.459], [-4.588, 5.445, 8.46], [-0.001, 0.142, 8.455], [4.587, 5.447, 8.459], [-3.082, 6.462, 10.312], [3.076, 6.462, 10.312], [-0.001, 3.284, 10.726], [-0.001, 7.637, 10.726], [0.004, 0.943, 12.964], [0.004, 5.297, 12.964], [3.083, 5.173, 13.039], [-3.074, 5.173, 13.039], [-3.074, 3.053, 15.18], [3.084, 3.053, 15.18], [0.004, 3.113, 15.079], [0.004, 7.467, 15.079], [0.002, 0.916, 17.271], [0.002, 5.269, 17.271], [-3.078, 5.23, 17.27], [3.079, 5.23, 17.27], [-3.08, 3.054, 19.355], [3.078, 3.054, 19.355], [-0.002, 3.107, 19.474], [-0.002, 7.461, 19.474]]}, "structure_relaxed_in_r2scan": {"lattice_angstrom": [[6.157, 4.354, 0.0], [-6.157, 4.354, 0.0], [-1.544, 2.129, 34.611]], "species": ["Se", "Se", "La", "La", "Se", "Se", "La", "La", "Si", "C", "Si", "C", "C", "C", "Si", "Si", "C", "C", "Si", "Si", "Si", "Si", "C", "C", "Si", "C", "Si", "C", "Si", "C", "Si", "C", "Si", "C", "Si", "C", "Si", "C", "Si", "C", "Si", "C", "Si", "C", "Si", "C", "Si", "C", "Si", "C", "Si", "C", "Si", "C", "Si", "C", "Si", "C", "Si", "C", "Si", "C", "Si", "C", "Si", "C", "Si", "C", "Si", "C", "Si", "C", "Si", "C", "Si", "C", "Si", "C", "Si", "C", "Si", "C", "Si", "C", "Si", "C", "Si", "C", "C", "C", "Si", "Si", "Si", "Si", "C", "C", "Si", "Si", "Si", "C", "C", "C", "Si", "C", "La", "La", "Se", "Se", "La", "La", "Se", "Se", "La", "La", "Se", "Se", "La", "La", "Se", "Se", "La", "La", "Se", "Se"], "cartesian_positions_angstrom": [[-1.535, 7.413, -13.09], [-1.535, 3.059, -13.09], [1.543, 3.149, -12.996], [1.543, 7.502, -12.996], [1.539, 5.441, -10.836], [1.539, 1.087, -10.836], [-1.539, 4.278, -10.321], [4.618, 4.278, -10.321], [1.539, 2.35, -8.419], [-0.029, 3.276, -8.464], [1.539, 6.704, -8.42], [3.108, 3.276, -8.464], [-3.05, 3.276, -8.464], [-0.029, 7.63, -8.464], [-1.539, 6.572, -8.311], [-1.54, 2.218, -8.311], [1.539, 1.1, -6.988], [1.54, 5.454, -6.988], [0.008, 4.35, -6.95], [-3.086, 4.35, -6.95], [3.071, 4.349, -6.95], [-6.15, 4.349, -6.949], [-1.539, 5.4, -6.878], [4.618, 5.401, -6.878], [1.54, 6.535, -5.395], [0.006, 3.271, -5.388], [-1.539, 6.541, -5.369], [-3.084, 3.271, -5.388], [-1.539, 2.188, -5.369], [3.073, 3.271, -5.388], [1.539, 2.181, -5.395], [0.006, 7.624, -5.388], [-3.079, 4.354, -3.848], [1.539, 5.442, -3.848], [0.0, 0.0, -3.848], [-1.539, 5.442, -3.848], [0.0, 4.354, -3.848], [-1.539, 1.088, -3.848], [3.079, 4.354, -3.848], [1.539, 1.088, -3.848], [-1.539, 6.531, -2.309], [-3.079, 3.265, -2.309], [1.539, 2.177, -2.309], [0.0, 7.619, -2.309], [1.539, 6.531, -2.309], [0.0, 3.265, -2.309], [-1.539, 2.177, -2.309], [3.079, 3.265, -2.309], [-6.157, 4.354, -0.77], [-1.539, 5.442, -0.77], [3.079, 4.354, -0.77], [1.539, 1.088, -0.77], [-3.079, 4.354, -0.77], [1.539, 5.442, -0.77], [0.0, 4.354, -0.77], [-1.539, 1.088, -0.77], [1.539, 2.177, 0.77], [0.0, 7.619, 0.77], [-1.539, 2.177, 0.77], [3.079, 3.265, 0.77], [-1.539, 6.531, 0.77], [-3.079, 3.265, 0.77], [1.539, 6.531, 0.77], [0.0, 3.265, 0.77], [3.079, 4.354, 2.309], [1.539, 1.088, 2.309], [0.0, 4.354, 2.309], [-1.539, 1.088, 2.309], [-6.157, 4.354, 2.309], [-1.539, 5.442, 2.309], [-3.079, 4.354, 2.309], [1.539, 5.442, 2.309], [-1.539, 2.177, 3.848], [3.079, 3.265, 3.848], [1.539, 6.531, 3.848], [0.0, 3.265, 3.848], [1.539, 2.177, 3.848], [0.0, 7.619, 3.848], [-1.539, 6.531, 3.848], [-3.079, 3.265, 3.848], [0.0, 4.358, 5.394], [-1.533, 1.093, 5.388], [-3.079, 4.364, 5.369], [1.534, 5.447, 5.387], [3.079, 4.364, 5.369], [-4.624, 5.447, 5.387], [-0.0, 0.004, 5.394], [-1.534, 5.446, 5.387], [-3.078, 3.222, 6.878], [3.079, 3.222, 6.878], [1.532, 6.525, 6.948], [1.532, 2.171, 6.948], [-1.532, 6.525, 6.948], [-1.531, 2.172, 6.949], [0.001, 3.275, 6.985], [-0.0, 7.629, 6.985], [-3.078, 4.396, 8.308], [3.078, 4.396, 8.308], [-0.0, 4.522, 8.417], [-1.568, 5.45, 8.462], [1.567, 5.45, 8.462], [-4.589, 5.45, 8.462], [-0.0, 0.169, 8.416], [4.589, 5.45, 8.462], [-3.078, 6.457, 10.32], [3.079, 6.457, 10.32], [-0.001, 3.235, 10.819], [-0.001, 7.589, 10.819], [0.002, 0.929, 12.975], [0.002, 5.283, 12.975], [3.081, 5.185, 13.06], [-3.076, 5.186, 13.06], [-3.076, 3.056, 15.195], [3.081, 3.056, 15.195], [0.002, 3.099, 15.105], [0.002, 7.453, 15.105], [0.0, 0.92, 17.292], [0.001, 5.274, 17.292], [-3.078, 5.244, 17.288], [3.079, 5.244, 17.288], [-3.08, 3.056, 19.384], [3.078, 3.056, 19.384], [-0.001, 3.096, 19.479], [-0.001, 7.45, 19.479]]}}, {"contact_face": "(100)", "contact_strains_percent": [0.8, -4.9], "area_angstrom2": 53.6, "formula": "C49La15Se16Si51", "electron_barrier_eV": 0.55, "hole_barrier_eV": 1.67, "interface_energy_J_per_m2": 2.09, "rough_electron_barriers_at_the_semiconductors_upper_and_lower_faces_from_the_field_in_its_middle_eV": [0.62, 0.48], "k_mesh": [6, 4, 1], "largest_force_eV_per_angstrom": 0.132, "relaxation_settled": true, "thickest_mixed_layer_angstrom": 0.0, "contact_atoms": 31, "contact_atoms_over_3.6_angstrom_from_the_semiconductors": 22, "structure_from_the_learned_potential": {"lattice_angstrom": [[-6.157, 0.0, 0.0], [-3.079, -8.707, 0.0], [-1.317, -3.396, 37.152]], "species": ["Se", "Se", "Se", "La", "La", "La", "Se", "C", "C", "Si", "Si", "Si", "Si", "C", "Si", "C", "C", "C", "Si", "Si", "Si", "C", "C", "C", "Si", "Si", "Si", "C", "Si", "C", "Si", "C", "Si", "C", "Si", "C", "Si", "C", "Si", "C", "Si", "C", "Si", "C", "Si", "C", "Si", "C", "Si", "C", "Si", "C", "Si", "C", "Si", "C", "Si", "C", "Si", "C", "Si", "C", "Si", "C", "Si", "C", "Si", "C", "Si", "C", "Si", "C", "Si", "C", "Si", "C", "Si", "C", "Si", "C", "Si", "C", "Si", "C", "Si", "C", "Si", "C", "Si", "C", "Si", "C", "Si", "Si", "C", "C", "C", "C", "Si", "Si", "Si", "C", "Si", "Si", "Si", "C", "C", "La", "La", "La", "Se", "Se", "Se", "La", "La", "La", "Se", "Se", "Se", "La", "La", "La", "Se", "Se", "Se", "La", "La", "La", "Se", "Se", "Se"], "cartesian_positions_angstrom": [[-3.273, -3.511, -13.409], [-6.335, -6.535, -13.316], [-6.379, -0.722, -13.23], [-6.348, -3.571, -12.654], [-3.179, -6.467, -12.74], [-3.186, -1.271, -11.249], [-4.534, -7.623, -10.405], [-4.614, -3.274, -10.072], [-1.545, -3.209, -10.091], [-3.051, -4.373, -10.079], [-6.173, -4.229, -9.86], [-8.506, -8.508, -9.788], [-1.52, -2.091, -8.545], [-3.095, -1.112, -8.514], [-4.589, -2.194, -8.481], [-6.225, -5.496, -8.491], [-3.093, -5.414, -8.47], [-6.082, -1.053, -8.451], [-7.795, -6.604, -8.438], [-4.633, -6.456, -8.403], [-3.086, -0.032, -6.994], [-1.528, -3.236, -6.971], [-4.619, -7.627, -6.952], [-4.63, -3.29, -6.934], [-3.068, -4.326, -6.934], [-6.18, -4.351, -6.919], [-9.221, -8.712, -6.909], [-7.691, -7.626, -6.878], [-7.692, -6.529, -5.374], [-6.163, -1.09, -5.378], [-4.616, -6.53, -5.39], [-3.079, -1.087, -5.404], [-4.62, -2.18, -5.395], [-6.157, -5.445, -5.388], [-1.542, -2.175, -5.4], [-3.073, -5.438, -5.397], [-6.157, -4.354, -3.848], [-7.696, -7.619, -3.848], [-3.079, -4.354, -3.848], [-4.618, -7.619, -3.848], [-3.079, 0.0, -3.848], [-4.618, -3.265, -3.848], [0.0, 0.0, -3.848], [-1.539, -3.265, -3.848], [-4.618, -2.177, -2.309], [-6.157, -5.442, -2.309], [-1.539, -2.177, -2.309], [-3.079, -5.442, -2.309], [-4.618, -6.531, -2.309], [-3.079, -1.088, -2.309], [-7.696, -6.531, -2.309], [-6.157, -1.088, -2.309], [-3.079, 0.0, -0.77], [-4.618, -3.265, -0.77], [0.0, 0.0, -0.77], [-1.539, -3.265, -0.77], [-3.079, -4.354, -0.77], [-4.618, -7.619, -0.77], [-6.157, -4.354, -0.77], [-7.696, -7.619, -0.77], [-4.618, -6.531, 0.77], [-3.079, -1.088, 0.77], [-7.696, -6.531, 0.77], [-6.157, -1.088, 0.77], [-1.539, -2.177, 0.77], [-3.079, -5.442, 0.77], [-4.618, -2.177, 0.77], [-6.157, -5.442, 0.77], [-3.079, -4.354, 2.309], [-4.618, -7.619, 2.309], [-6.157, -4.354, 2.309], [-7.696, -7.619, 2.309], [0.0, 0.0, 2.309], [-1.539, -3.265, 2.309], [-3.079, 0.0, 2.309], [-4.618, -3.265, 2.309], [-1.539, -2.177, 3.848], [-3.079, -5.442, 3.848], [-4.618, -2.177, 3.848], [-6.157, -5.442, 3.848], [-7.696, -6.531, 3.848], [-6.157, -1.088, 3.848], [-4.618, -6.531, 3.848], [-3.079, -1.088, 3.848], [0.011, 0.001, 5.386], [-1.542, -3.266, 5.402], [-3.081, -0.005, 5.382], [-4.612, -3.247, 5.417], [-6.153, -4.341, 5.396], [-7.694, -7.615, 5.379], [-3.089, -4.359, 5.408], [-4.617, -7.634, 5.364], [-7.712, -6.53, 6.933], [-4.688, -6.591, 6.933], [-6.142, -1.088, 6.926], [-3.045, -1.074, 6.93], [-6.186, -5.44, 6.929], [-3.114, -5.488, 6.958], [-1.528, -2.185, 6.977], [-4.586, -2.184, 7.025], [-5.963, -8.492, 8.335], [-7.656, -7.615, 8.406], [-3.044, -4.301, 8.445], [-6.184, -4.292, 8.444], [-9.115, -8.745, 8.472], [-1.538, -3.223, 8.517], [-4.612, -3.296, 8.538], [-1.517, -1.302, 10.716], [-7.627, -6.885, 10.732], [-4.59, -4.056, 11.053], [-4.549, -7.038, 11.63], [-4.574, -1.1, 11.698], [-1.507, -4.076, 11.881], [-4.571, -6.986, 14.641], [-1.498, -4.075, 14.796], [-4.575, -1.163, 14.69], [-4.578, -4.074, 14.62], [-1.496, -1.17, 14.702], [-7.649, -6.978, 14.686], [-7.652, -6.986, 17.782], [-4.574, -4.083, 17.733], [-1.495, -1.179, 17.813], [-1.497, -4.082, 17.861], [-4.574, -1.18, 17.787], [-4.574, -6.985, 17.728], [-4.574, -6.974, 20.795], [-1.5, -4.087, 20.947], [-4.573, -1.192, 20.884], [-4.579, -4.081, 20.801], [-1.494, -1.177, 20.982], [-7.652, -6.99, 20.922]]}, "structure_relaxed_in_r2scan": {"lattice_angstrom": [[-6.157, 0.0, 0.0], [-3.079, -8.707, 0.0], [-1.24, -3.721, 37.016]], "species": ["Se", "Se", "Se", "La", "La", "La", "Se", "C", "C", "Si", "Si", "Si", "Si", "C", "Si", "C", "C", "C", "Si", "Si", "Si", "C", "C", "C", "Si", "Si", "Si", "C", "Si", "C", "Si", "C", "Si", "C", "Si", "C", "Si", "C", "Si", "C", "Si", "C", "Si", "C", "Si", "C", "Si", "C", "Si", "C", "Si", "C", "Si", "C", "Si", "C", "Si", "C", "Si", "C", "Si", "C", "Si", "C", "Si", "C", "Si", "C", "Si", "C", "Si", "C", "Si", "C", "Si", "C", "Si", "C", "Si", "C", "Si", "C", "Si", "C", "Si", "C", "Si", "C", "Si", "C", "Si", "C", "Si", "Si", "C", "C", "C", "C", "Si", "Si", "Si", "C", "Si", "Si", "Si", "C", "C", "La", "La", "La", "Se", "Se", "Se", "La", "La", "La", "Se", "Se", "Se", "La", "La", "La", "Se", "Se", "Se", "La", "La", "La", "Se", "Se", "Se"], "cartesian_positions_angstrom": [[-3.325, -3.332, -13.392], [-6.406, -6.266, -13.134], [-6.537, -0.542, -13.272], [-6.37, -3.31, -12.602], [-3.26, -6.28, -12.78], [-3.177, -1.153, -11.241], [-4.475, -7.563, -10.42], [-4.621, -3.282, -10.131], [-1.52, -3.231, -10.14], [-3.051, -4.429, -10.149], [-6.159, -4.084, -9.677], [-8.52, -8.5, -9.811], [-1.51, -2.101, -8.54], [-3.084, -1.123, -8.537], [-4.591, -2.187, -8.482], [-6.222, -5.484, -8.495], [-3.096, -5.39, -8.456], [-6.081, -1.042, -8.459], [-7.81, -6.591, -8.451], [-4.616, -6.44, -8.401], [-3.085, -0.026, -7.002], [-1.524, -3.234, -6.961], [-4.619, -7.621, -6.959], [-4.632, -3.279, -6.931], [-3.071, -4.324, -6.933], [-6.18, -4.346, -6.89], [-9.221, -8.708, -6.911], [-7.69, -7.62, -6.887], [-7.694, -6.536, -5.374], [-6.163, -1.086, -5.379], [-4.614, -6.533, -5.391], [-3.078, -1.083, -5.41], [-4.62, -2.172, -5.391], [-6.158, -5.45, -5.383], [-1.542, -2.169, -5.395], [-3.071, -5.437, -5.395], [-6.157, -4.354, -3.848], [-7.696, -7.619, -3.848], [-3.079, -4.354, -3.848], [-4.618, -7.619, -3.848], [-3.079, 0.0, -3.848], [-4.618, -3.265, -3.848], [0.0, 0.0, -3.848], [-1.539, -3.265, -3.848], [-4.618, -2.177, -2.309], [-6.157, -5.442, -2.309], [-1.539, -2.177, -2.309], [-3.079, -5.442, -2.309], [-4.618, -6.531, -2.309], [-3.079, -1.088, -2.309], [-7.696, -6.531, -2.309], [-6.157, -1.088, -2.309], [-3.079, 0.0, -0.77], [-4.618, -3.265, -0.77], [0.0, 0.0, -0.77], [-1.539, -3.265, -0.77], [-3.079, -4.354, -0.77], [-4.618, -7.619, -0.77], [-6.157, -4.354, -0.77], [-7.696, -7.619, -0.77], [-4.618, -6.531, 0.77], [-3.079, -1.088, 0.77], [-7.696, -6.531, 0.77], [-6.157, -1.088, 0.77], [-1.539, -2.177, 0.77], [-3.079, -5.442, 0.77], [-4.618, -2.177, 0.77], [-6.157, -5.442, 0.77], [-3.079, -4.354, 2.309], [-4.618, -7.619, 2.309], [-6.157, -4.354, 2.309], [-7.696, -7.619, 2.309], [0.0, 0.0, 2.309], [-1.539, -3.265, 2.309], [-3.079, 0.0, 2.309], [-4.618, -3.265, 2.309], [-1.539, -2.177, 3.848], [-3.079, -5.442, 3.848], [-4.618, -2.177, 3.848], [-6.157, -5.442, 3.848], [-7.696, -6.531, 3.848], [-6.157, -1.088, 3.848], [-4.618, -6.531, 3.848], [-3.079, -1.088, 3.848], [0.014, 0.004, 5.381], [-1.543, -3.264, 5.399], [-3.08, -0.004, 5.379], [-4.615, -3.249, 5.417], [-6.157, -4.347, 5.396], [-7.694, -7.612, 5.38], [-3.092, -4.357, 5.393], [-4.615, -7.63, 5.364], [-7.708, -6.538, 6.94], [-4.703, -6.593, 6.932], [-6.136, -1.081, 6.935], [-3.04, -1.062, 6.936], [-6.191, -5.442, 6.924], [-3.117, -5.492, 6.971], [-1.523, -2.17, 6.957], [-4.582, -2.177, 7.009], [-5.942, -8.505, 8.373], [-7.666, -7.579, 8.445], [-3.056, -4.158, 8.28], [-6.186, -4.295, 8.436], [-9.112, -8.765, 8.507], [-1.532, -3.225, 8.51], [-4.625, -3.3, 8.557], [-1.506, -1.459, 10.664], [-7.545, -7.198, 10.854], [-4.627, -4.213, 11.056], [-4.488, -7.172, 11.559], [-4.562, -1.335, 11.749], [-1.543, -4.3, 11.75], [-4.552, -7.152, 14.616], [-1.5, -4.236, 14.714], [-4.571, -1.334, 14.738], [-4.581, -4.242, 14.52], [-1.491, -1.338, 14.589], [-7.632, -7.143, 14.585], [-7.646, -7.134, 17.731], [-4.576, -4.222, 17.679], [-1.489, -1.314, 17.737], [-1.498, -4.224, 17.746], [-4.567, -1.324, 17.775], [-4.568, -7.125, 17.64], [-4.568, -7.112, 20.663], [-1.506, -4.234, 20.785], [-4.567, -1.323, 20.821], [-4.582, -4.215, 20.75], [-1.487, -1.317, 20.935], [-7.646, -7.129, 20.9]]}}], "notes_on_the_results": {"notes": ["the search could add or remove atoms at the chemical potentials given, as if from a reservoir, and the interface energy includes what that gained; had the two crystals been their only source, with pure elements left over, the same cells would give 2.48 J/m², or less if those elements reacted in turn"]}, "run_times": ["structure search with the learned potential PET-MAD, 2 runs (124 to 131 atoms): 685 to 686 s each on 16 vCPUs (AMD EPYC).", "r²SCAN relaxation in our DFT code, 2 runs (124 to 131 atoms): 97 to 345 s each on 16 vCPUs (AMD EPYC, Intel Xeon).", "r²SCAN single point in our DFT code (124 atoms): 220 s on 16 vCPUs (AMD EPYC).", "r²SCAN single point in our DFT code (131 atoms): 155 s on 16 vCPUs (AMD EPYC)."]}